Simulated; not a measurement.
{"formula": "BaCaSn3", "space_group": "Cmcm", "property": "relaxed structure and formation energy", "method": {"name": "r²SCAN", "program": "dft", "known_error": "On alloys and other crystals with few anions or none in our tests, it missed measured formation enthalpies by 0.05 eV per atom and volumes by 1.5% on average. Its competing phases and elements may have used any of our builds. Put on one zero, their energies agreed within 0.13 meV per atom in nine of ten, but about one magnetic run in fifty ended in another state."}, "notes": ["A learned potential took the relaxation's first steps, and DFT finished it. No distortion of lower symmetry was looked for, except any that an order of spins or orbitals brings, so the crystal may be unstable against one.", "The values with spin–orbit coupling rest on a further run, with no atom moved. All the others leave it out.", "The hull is built from a list of measured and predicted phases of these elements, in the same method. Most of those were relaxed by a learned potential and then loosely by DFT, which in a few left the potential's cell as it was.", "The states at the Fermi level are averaged over about 0.1 eV.", "A label such as Sn1 counts that element's sites, in the structure's order.", "The formation energy is relative to bcc Ba, fcc Ca and grey Sn.", "r²SCAN puts grey tin, the reference for Sn, about 0.1 eV per atom too far below white tin, the metal (against the real difference in Mehl et al., arXiv:2010.07168). So a metal's formation energy can be about 0.1 eV too high for each Sn atom, as our fit to measured intermetallics also finds, with a wide scatter. That changes its energy above the hull only where elemental Sn is a competing phase."], "values": {"formation_energy_eV_per_atom": -0.659, "energy_above_hull_meV_per_atom": 58, "cohesive_energy_eV_per_atom": 3.44, "band_gap_eV": 0.0, "states_at_fermi_level_per_eV_per_atom": 0.31, "unenhanced_sommerfeld_coefficient_mJ_per_K2_per_mol_of_atoms": 0.73, "density_g_per_cm3": 5.18, "volume_Å3_per_atom": 34.19, "magnetic_order": "none", "formation_energy_with_spin_orbit_eV_per_atom": -0.662, "band_gap_with_spin_orbit_eV": 0.0, "states_at_fermi_level_with_spin_orbit_per_eV_per_atom": 0.32, "dimensions_of_bonding": 3, "is_polar": false, "nearest_neighbours_Å": {"Sn–Sn": 2.84, "Ca–Sn": 3.23, "Ba–Sn": 3.68}, "neighbours": {"Ba": "12 Sn at 3.68 to 4.16 Å", "Ca": "7 Sn (1 at 3.23, 2 at 3.34 and 4 at 3.37 Å)", "Sn1": "3 Sn (2 at 2.92 and 1 at 3.15 Å), 2 Ca at 3.34 Å and 4 Ba at 3.68 Å", "Sn2": "3 Sn (2 at 2.84 and 1 at 3.15 Å) and 6 Ba (4 at 3.71 and 2 at 4.13 Å)", "Sn3": "2 Sn at 2.92 Å (102° apart), 5 Ca (1 at 3.23 and 4 at 3.37 Å) and 2 Ba at 4.16 Å"}, "lowest_mixture_of_other_formulas": [{"formula": "BaSn2", "space_group": "P-3m1", "share_of_atoms": 0.6, "formation_energy_eV_per_atom": -0.696, "structure_is_from": "the Materials Project"}, {"formula": "CaSn", "space_group": "Cmcm", "share_of_atoms": 0.4, "formation_energy_eV_per_atom": -0.75, "structure_is_from": "the Materials Project"}], "energy_above_that_mixture_meV_per_atom": 58}, "measured": ["Measured on BaCaSn3 (Cmce): volume 32.46 Å³/atom (293 K, diffraction)."], "structure": {"cell": {"a": 4.906, "b": 30.669, "c": 4.545}, "sites": [["Ba", "4c", 0, 0.0806, 0.25], ["Ca", "4c", 0, 0.7954, 0.25], ["Sn", "4c", 0, 0.3695, 0.25], ["Sn", "4c", 0, 0.4721, 0.25], ["Sn", "4c", 0, 0.6902, 0.25]], "relaxed_in": "r²SCAN", "before_relaxation": {"source": "a calculated one from the Alexandria database", "space_group": "Cmcm", "cell": {"a": 4.873, "b": 30.762, "c": 4.603}, "sites": [["Ba", "4c", 0, 0.0808, 0.25], ["Ca", "4c", 0, 0.7953, 0.25], ["Sn", "4c", 0, 0.37, 0.25], ["Sn", "4c", 0, 0.472, 0.25], ["Sn", "4c", 0, 0.6901, 0.25]]}}, "notes_on_the_results": {"notes": ["Another structure of this formula, a measured one (COD 4308071) in space group Cmce, lies 46 meV per atom below the crystal. That structure has a formation energy of −0.705 eV per atom and 33.2 Å³ per atom, and is listed with 40 atoms in its primitive cell. On its own mesh of k-points, that structure's gap is zero in r²SCAN.", "No moments survive from a start with parallel spins."]}, "run_times": {"relaxation_and_ground_state": ["The learned potential PET-MAD, first guess at the structure, which DFT may not use (10 atoms): 12 s on 4 vCPUs (Intel Xeon).", "r²SCAN single point, 4 runs (10 atoms): from 14 s (96 k-points, light settings) to 42 s (288 k-points) on 4 vCPUs (Intel Xeon), summing to 99 s.", "r²SCAN relaxation (10 atoms, 120 k-points, 7 steps): 10 s on 16 vCPUs (AMD EPYC).", "r²SCAN single point with band energies (10 atoms, 140 k-points, bands at 148 k-points): 11 s on 16 vCPUs (AMD EPYC).", "r²SCAN single point with density of states (10 atoms, 72 k-points, 576-point k-mesh for the density of states): 22 s on 16 vCPUs (Intel Xeon).", "r²SCAN+SOC single point with density of states (10 atoms, 72 k-points, 576-point k-mesh for the density of states): 48 s on 16 vCPUs (Intel Xeon).", "Together these used 32 vCPU-minutes."]}}